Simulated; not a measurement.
{"formula": "MgZnO2", "space_group": "P3m1", "property": "point defect", "of": {"defect": "interstitial O"}, "method": {"name": "HSE06 supercell at one k-point, with the atoms held where r²SCAN left them after a search in PBEsol, and corrected for its size", "program": "VASP 6.6.1, with our DFT code for the band gap and the permittivities, and pydefect 0.10.1 for the correction", "known_error": "This sort of defect wasn't checked systematically, but donors' levels deeper than 0.1 eV were 0.3 eV from measured ones on average, and anion vacancies' 0.5 eV."}, "notes": ["Charges from +2 to −2 were calculated, in a supercell of 72 atoms whose images lie 9.8 Å apart. There, at one mean-value k-point, away from Γ, VASP relaxed 17 defect structures with PBEsol, and then, with r²SCAN, the best at each charge that the defect held. A relaxation stops, often at its first step in the second functional, once it is predicted to gain under 4 meV more in the first or 8 meV in the second, and that gain is counted. One that runs out of steps may have up to 50 meV left. The size correction (after Kumagai and Oba) uses a static permittivity of 7.0 to 7.5 by axis.", "Each charge's spin was chosen in PBEsol, at a k-point that splits degenerate levels, so a higher one may be the true one. Only its likeliest places were calculated, so a lower one may have been missed. Only the nearest neighbours are listed, so longer bonds may be left out.", "The remaining notes are on the crystal's structure and ground state.", "The gap of an oxide of Zn, Cd, In or tetravalent Sn in r²SCAN is often half the real one."], "caution": "Some of these results are doubtful; see the notes after them.", "structure": {"cell": {"a": 3.261, "c": 5.128}, "sites": [["Mg", "1a", 0, 0, 0], ["Zn", "1b", "1/3", "2/3", 0.4939], ["O", "1a", 0, 0, 0.6131], ["O", "1b", "1/3", "2/3", 0.1078]], "relaxed_in": "r²SCAN", "starting_structure": "a calculated one from the Materials Project"}, "values": {"host_band_gap_eV": 3.54, "stable_charges": [1, 0, -2], "transition_levels": [{"charges": "+1/0", "above_valence_band_eV": 0.64, "below_conduction_band_eV": 2.9}, {"charges": "0/-2", "above_valence_band_eV": 3.0, "below_conduction_band_eV": 0.54}]}, "ground_state": {"method": "r²SCAN", "program": "our DFT code", "energy_above_hull_meV_per_atom": 53, "magnetic_order": "none"}, "notes_on_the_results": {"notes": ["VASP then ran HSE06 on four of the defect's structures and on the perfect cell, with the atoms held. Those are the states that were stable in r²SCAN or might become so, and the hybrid hasn't tested any other charge. The valence-band top is the perfect cell's highest level, moved by r²SCAN's step from its k-point to the true top, and the gap of 3.5 eV is HSE06's by our DFT code.", "As the Fermi level rises through the gap, the defect's charge goes from +1 to 0, then −2. (+1/0) lies 0.64 eV above the valence-band top and 2.90 eV below the conduction-band bottom. (0/−2) lies 3.00 eV above the valence-band top and 0.54 eV below the conduction-band bottom. It takes more than one electron at once (negative U), and there the charge −1 lies 0.26 eV higher.", "Counting from the valence-band top, the study from r²SCAN's energies, in the same gap, has (+1/0) at 0.79 eV; (0/−2) at 2.87 eV.", "At a charge of −2, it has 3 Mg at 1.98 Å and 3 Zn at 2.21 to 2.24 Å. At a charge of 0, it has 1 O at 1.54 Å, and one O atom has moved 0.9 Å away from it. At a charge of +1, with one unpaired electron and 79% of the atoms' spin on two O, it has 1 O at 1.38 Å.", "At a charge of +1, HSE06 leaves a force of 2.2 eV/Å, net of any in the perfect cell, on an atom, so that state might gain up to some tenths of an eV by relaxing.", "HSE06 often makes so wide a gap too narrow, by a few tenths of an eV or, in the widest, by over 2 eV, so levels may lie further from one edge or both than is given, and one just inside the true gap may be missed.", "Another form of this crystal is 3 meV per atom lower, so this one may be unstable to a distortion that this supercell can't hold."]}, "run_times": {"this_property": ["Our DFT code, r²SCAN single point (4 atoms, 240 k-points): 5 s on 4 vCPUs (AMD EPYC).", "Our DFT code, HSE06 single point (4 atoms, 240 k-points): 8 s on 16 vCPUs (AMD EPYC).", "Our DFT code, r²SCAN single point with band energies (4 atoms, 450 k-points, bands at 4 k-points): 6 s on 4 vCPUs (AMD EPYC).", "Our DFT code, r²SCAN DFPT Γ-point phonons, permittivity and Born charges with their ground state (4 atoms, 384 k-points, further k-points of its own for the field's response): 30 s on 4 vCPUs (Intel Xeon Platinum 8488C).", "pydefect, finite-size charge corrections, 18 runs: 1 to 3 s each on 4 vCPUs, summing to 39 s.", "Its runs, timed or not, include those on the perfect crystal, and the semilocal search for the defect's structures."]}}